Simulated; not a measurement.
{"formula": "La3RhGe2", "space_group": "Pnma", "property": "electric field gradients and quadrupole couplings", "method": {"name": "r²SCAN", "program": "dft", "known_error": "In our tests on 74 crystals, 83 quadrupole couplings of various elements lay typically 10% from the measured ones, and within 25% four times in five, though small ones can be far off."}, "notes": ["The gradients are for atoms at rest. Vzz is the tensor's principal value of largest size. A coupling is the size of eQVzz/h, for the isotope's tabulated quadrupole moment Q (Stone, IAEA, INDC(NDS)-0833, 2021). A site's number counts its element's sites in the structure's order."], "caution": "Some of these results are doubtful; see the notes after them.", "structure": {"cell": {"a": 12.356, "b": 4.461, "c": 11.616}, "sites": [["La", "4c", 0.0549, 0.25, 0.1268], ["La", "4c", 0.2275, 0.25, 0.8003], ["La", "4c", 0.3806, 0.25, 0.0511], ["Rh", "4c", 0.1268, 0.25, 0.3615], ["Ge", "4c", 0.3031, 0.25, 0.4962], ["Ge", "4c", 0.4859, 0.25, 0.8107]], "relaxed_in": "r²SCAN", "starting_structure": "a calculated one from the Alexandria database"}, "values": {"sites": {"La1": {"Vzz_1e21_V_per_m2": 9.41, "asymmetry": 0.29, "Vzz_axis": "at 35° to its shortest bond (to Rh)", "isotope": "139La", "quadrupole_coupling_size_MHz": 46.9, "highest_NQR_line_MHz": 9.96}, "La2": {"Vzz_1e21_V_per_m2": -11.3, "asymmetry": 0.3, "Vzz_axis": "along a (towards a neighbouring Ge)", "isotope": "139La", "quadrupole_coupling_size_MHz": 56.4, "highest_NQR_line_MHz": 12.0}, "La3": {"Vzz_1e21_V_per_m2": 17.5, "asymmetry": 0.22, "Vzz_axis": "towards a neighbouring Ge", "isotope": "139La", "quadrupole_coupling_size_MHz": 87.3, "highest_NQR_line_MHz": 18.6}, "Rh": {"Vzz_1e21_V_per_m2": 22.2, "asymmetry": 0.21}, "Ge1": {"Vzz_1e21_V_per_m2": 4.21, "asymmetry": 0.98, "isotope": "73Ge", "quadrupole_coupling_size_MHz": 19.9, "highest_NQR_line_MHz": 3.05}, "Ge2": {"Vzz_1e21_V_per_m2": 3.71, "asymmetry": 0.36, "isotope": "73Ge", "quadrupole_coupling_size_MHz": 17.6, "highest_NQR_line_MHz": 2.9}}}, "ground_state": {"method": "r²SCAN", "program": "dft", "energy_above_hull_meV_per_atom": 0, "magnetic_order": "none"}, "notes_on_the_results": {"notes": ["At Rh, Ge1 and Ge2, a coarser mesh of k-points may change the gradient by up to a quarter, or by 0.04 × 10²¹ V/m² where it is small.", "Where the asymmetry is near 1, Vzz's sign and axis say little."]}, "run_times": {"this_property": ["r²SCAN single point with electric field gradients, 2 runs (24 atoms): 18 s (144 k-points) and 47 s (288 k-points) on 16 vCPUs (AMD EPYC)."]}}